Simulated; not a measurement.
{"formula": "TiVSn4", "space_group": "I4/mcm", "property": "magnetocrystalline anisotropy and orbital moments", "method": {"name": "r²SCAN with spin–orbit coupling, in the projected form, by second variation, summed by tetrahedra, without the spins' canting", "program": "dft", "known_error": "On 20 ferromagnetic metals in our tests, given their measured structures and orders, it had the measured easy direction for 16 and the anisotropy constant within a factor of two for 10, but another order can reverse its sign. r²SCAN has no unique form for spins that can tilt. On 60 random magnets with small cells, in the DFT code but with smearing, older PAW data and coarser k-meshes, the spin–orbit part in its multicollinear form, which we trust less, differed from the projected form's by a median of 21%, and had the other sign for 6."}, "notes": ["The anisotropy is for 0 K, and includes the dipolar energy. We haven't tested the orbital moments against measurements.", "The remaining notes are on the crystal's structure and ground state.", "r²SCAN puts grey tin, the reference for Sn, about 0.1 eV per atom too far below white tin, the metal (against the real difference in Mehl et al., arXiv:2010.07168). So a metal's formation energy can be about 0.1 eV too high for each Sn atom, as our fit to measured intermetallics also finds, with a wide scatter. That changes its energy above the hull only where elemental Sn is a competing phase.", "r²SCAN can give a metal moments that are too large, or that the real one lacks, and can choose the wrong order."], "structure": {"cell": {"a": 6.782, "c": 11.398}, "sites": [["Ti", "4c", 0, 0, 0], ["V", "4a", 0, 0, 0.25], ["Sn", "16l", 0.1615, 0.6615, 0.1335]], "relaxed_in": "r²SCAN", "starting_structure": "a calculated one from the Alexandria database"}, "values": {"anisotropy_constant_MJ_per_m3": 0.35, "anisotropy_energy_meV_per_magnetic_atom": 0.15, "easy_axis": "c", "direction_is_clear_of_the_k_point_error": true, "spin_magnetisation_T": 0.07, "orbital_moments_μB": {"spins along c": {"Ti": -0.039, "V": -0.031}, "spins along a": {"Ti": -0.026, "V": -0.026}}}, "ground_state": {"method": "r²SCAN", "program": "dft", "energy_above_hull_meV_per_atom": 60, "magnetic_order": "ferrimagnetic"}, "notes_on_the_results": {"notes": ["In the calculated order, spins are opposed in all of the Ti–V pairs at 2.85 Å. The real crystal's pattern can be another.", "Spin–orbit coupling is added to the collinear state by second variation. In r²SCAN the spin moments within atomic spheres are Ti −1.04, V 1.83 μB. The magnetic atoms are taken to be those of Ti and V.", "The easy axis is c. Spins at right angles to it, along a, cost 0.145 meV per magnetic atom more, so K = 0.355 MJ/m³, to within about 0.042 from the k-points and how they are summed.", "In meV per magnetic atom, the energy along a less that along c is made of +0.167 from spin–orbit coupling in second variation with smearing, −0.003 from removing the smearing and −0.019 from the dipolar fields between the atoms (without a sample's shape). Half the change in each element's spin–orbit energy is Ti +0.023, V −0.016, Sn +0.161. That splits what two elements cause together equally between them, and would add up to the first part if second order were exact.", "Orbital moments are means over a site's atoms, projected on orthogonalised (Löwdin) atomic orbitals, in second variation, and positive where parallel to the atom's spin.", "The anisotropy field 2|K|/M would be 13.4 T and the hardness 10.02, but no field, magnetic hardness or energy product is given as a value where μ₀M is under 0.2 T.", "The dipolar part is summed over the spin density of the run without spin–orbit coupling. It leaves out each atom's field on itself, taking an atom to be all the points that lie nearest to it. With touching spheres as the atoms, it would be −0.020 meV per magnetic atom, in place of −0.019.", "In its projected form, r²SCAN sees the spin density only along the direction that is being tested, so a tilt of the spins away from that direction has no exchange field. Symmetry lets the spins cant when they lie along some of these directions. The projected form leaves out the energy of that canting, which can exceed the whole anisotropy, and reverse its sign.", "The finest k-mesh has 1,728 points. The directions' energies are summed on it by tetrahedra, which have no smearing but converge more slowly with the k-mesh. The density, the spin and orbital moments and the elements' shares have a Gaussian smearing of 0.1 eV. The PAW data and the cutoff, of 429 eV, are the defaults of the DFT code."]}, "run_times": {"this_property": ["r²SCAN single point (12 atoms, 6×6×6 k-mesh, spin-polarised): 49 s on 4 vCPUs (Intel Xeon).", "NumPy and SciPy, dipolar sum over the spin density: 12 s on 4 vCPUs (Intel Xeon).", "r²SCAN single point with force-theorem magnetic anisotropy, continued from the converged state (12 atoms, 6×6×6 k-mesh, 12×12×12 k-mesh for the non-self-consistent bands, spin-polarised): 6.6 min on 4 vCPUs (Intel Xeon).", "Together these used 30 vCPU-minutes."]}}